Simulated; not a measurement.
{"formula": "Si2CN4", "space_group": "Aea2", "property": "a dopant's or impurity's charge states, levels and formation energy", "of": {"defect": "Mg on Si's site"}, "series": ["Guests on Si's site in Si2CN4 (Aea2)", "Mg on Si's site in different crystals"], "results": {"r²SCAN": {"method": {"name": "r²SCAN supercell at one k-point, searched from several starting structures in PBEsol, corrected for its size, and set against HSE06's band edges, with the energies of the states that are stable or nearly so from a larger supercell of 168 atoms", "program": "VASP 6.6.1 for the supercells and the alignment of the band edges, and our DFT code for the host's permittivities, gap in HSE06 and competing phases, with our own scripts for the search, the relaxations and the size correction", "known_error": "As it's run here, against 16 measured levels of s and p elements on a site (12 in Si or Ge), this method was 0.09 eV off on average, or 7% of the gap (34% at worst), where guessing mid-gap is 31% off. That passed our mark. It gave no value for 2 more. The tests of the method as it's run here weren't blind: the calculation, and our rules for which values count, were refined after results on those cases had been seen, though nothing was fitted to them. Localised holes have come out as much as 0.8 eV too deep, which for Zn in Ga₂O₃ was 108% of the measured depth. Formation energies were checked only for 8 interstitial 3d metals in Si, and were 0.43 eV (16%) from measured ones on average, and mostly too low.", "formation_energies": "They are VASP's, all raised by 0.02 eV, which is our DFT code's difference from it on single points at a charge of −2, each with its own elements. That is because VASP's PAW files here are lighter."}, "values": {"host_band_gap_in_HSE06_eV": 5.77, "stable_charges": null, "transition_levels": [{"charges": "0/-1", "above_valence_band_eV": null, "below_conduction_band_eV": null}, {"charges": "-1/-2", "rests_on": "the carrier's orbital in the distorted cell without it, which avoids self-interaction", "above_valence_band_eV": 2.34, "below_conduction_band_eV": 3.43, "kind": "hole localised at the defect"}], "formation_energy_with_fermi_level_at_valence_band_top_eV": {"0": null, "-1": 5.42, "-2": 7.75}, "formation_energy_with_fermi_level_in_mid_gap_eV": 1.98, "growth_for_these_energies": {"chemical_potentials_from_elements_at_0_K_eV": {"Mg": -3.01, "Si": -2.98}, "in_equilibrium_with": ["the phases into which the crystal would decompose, in its place", "elemental C", "solid MgCN₂ from the Materials Project", "solid Si₃N₄ from the Materials Project"]}, "unpaired_electrons": {"-1": 1, "-2": 0}, "capture_of_a_carrier": {"charge_before": -1, "captures": "electron", "zero_phonon_line_eV": 3.43, "relaxation_energy_eV": 0.75, "mean_phonon_energy_meV": 92, "huang_rhys_factor": 8.1, "classical_barrier_to_nonradiative_capture_eV": 2.4, "emission_peak_if_radiative_eV": 2.68, "emission_width_at_300_K_eV": 0.64}}, "bader_charges": {"method": "Bader's partition of r²SCAN's density in our DFT code, on VASP's structures and spins, in units of e. They are usually much smaller than formal charges.", "by_the_cell's_charge": {"+4": {"guest": 1.74, "atom_that_it_replaces": 3.25, "nearest_neighbours": [{"element": "N", "count": 5, "mean_charge": -1.9, "in_the_perfect_crystal": -1.93}]}, "−2": {"guest": 1.72, "atom_that_it_replaces": 3.25, "nearest_neighbours": [{"element": "N", "count": 4, "mean_charge": -2.19, "in_the_perfect_crystal": -2.26}]}}}, "second_code": {"method": "Our DFT code repeated the stable states in r²SCAN as single points on VASP's structures and spins, with its own PAW files and its own energies of the elements. It then searched each for a lower electronic state, with the spin free and the atoms held. The structures, the band edges, any change in a larger supercell and any hydrogen-like estimate are taken from the first calculation, so those aren't checked. For a localised carrier only the closed shell at its structure was repeated, since its energy is taken from that.", "levels_above_valence_band": {"(−1/−2)": {"VASP_eV": 2.34, "dft_eV": 2.34, "difference_as_percent_of_the_gap": 0.0}}, "formation_energy_from_the_elements_in_mid_gap": {"VASP_eV": 1.93, "dft_eV": 1.95, "difference_as_percent": 1.1}, "search_by_charge": {"+4": "It found no state more than 0.05 eV lower.", "−2": "It found no state more than 0.05 eV lower."}}}, "HSE06": {"method": {"name": "HSE06 supercell at one k-point, with the atoms relaxed from where r²SCAN left them after a search in PBEsol, and also from where the other hybrid did, and from its own state with a further hole, and corrected for its size, with r²SCAN's changes of energy in a larger supercell of 168 atoms", "program": "Our DFT code, after the semilocal runs in VASP 6.6.1, with our own scripts for the search, the relaxations and the size correction", "known_error": "As it's run here, against 18 measured levels of s and p elements on a site (13 in Si or Ge), this method was 0.08 eV off on average, or 9% of the gap (36% at worst), and mostly too high, where guessing mid-gap is 32% off. That passed our mark. The tests of the method as it's run here weren't blind: the calculation, and our rules for which values count, were refined after results on those cases had been seen, though nothing was fitted to them. It usually binds a localised hole less deeply than the study in r²SCAN does."}, "values": {"host_band_gap_eV": 5.78, "stable_charges": null, "transition_levels": [{"charges": "+4/0", "above_valence_band_eV": null, "below_conduction_band_eV": null}, {"charges": "0/-1", "above_valence_band_eV": 0.82, "below_conduction_band_eV": 4.96}, {"charges": "-1/-2", "above_valence_band_eV": 1.53, "below_conduction_band_eV": 4.25}], "capture_of_a_carrier": {"charge_before": -1, "captures": "electron", "zero_phonon_line_eV": 4.25, "relaxation_energy_eV": 1.05, "mean_phonon_energy_meV": 100, "huang_rhys_factor": 10.5, "classical_barrier_to_nonradiative_capture_eV": 2.45, "emission_peak_if_radiative_eV": 3.2, "emission_width_at_300_K_eV": 0.78}}}, "DD-RSH-CAM": {"method": {"name": "DD-RSH-CAM supercell at one k-point, with the atoms relaxed from where r²SCAN left them after a search in PBEsol, and also from where the other hybrid did, and from its own state with a further hole, and corrected for its size, with r²SCAN's changes of energy in a larger supercell of 168 atoms", "program": "Our DFT code, after the semilocal runs in VASP 6.6.1, with our own scripts for the search, the relaxations and the size correction", "known_error": "As it's run here, against 16 measured levels of s and p elements on a site (13 in Si or Ge), this method was 0.10 eV off on average, or 10% of the gap (42% at worst), and mostly too high, where guessing mid-gap is 31% off. That passed our mark. It gave no value for 2 more. The tests of the method as it's run here weren't blind: the calculation, and our rules for which values count, were refined after results on those cases had been seen, though nothing was fitted to them. Localised holes have come out over 1 eV too deep, which for Li in MgO is over 150% of the measured depth."}, "values": {"host_band_gap_eV": 7.46, "stable_charges": [4, 1, 0, -1, -2], "further_charges_may_be_stable": true, "transition_levels": [{"charges": "+4/+1", "above_valence_band_eV": 1.25, "below_conduction_band_eV": 6.21}, {"charges": "+1/0", "above_valence_band_eV": 1.32, "below_conduction_band_eV": 6.14}, {"charges": "0/-1", "above_valence_band_eV": 1.84, "below_conduction_band_eV": 5.61}, {"charges": "-1/-2", "above_valence_band_eV": 2.56, "below_conduction_band_eV": 4.9}], "capture_of_a_carrier": {"charge_before": -1, "captures": "electron", "zero_phonon_line_eV": 4.9, "relaxation_energy_eV": 1.25, "mean_phonon_energy_meV": 103, "huang_rhys_factor": 12.1, "classical_barrier_to_nonradiative_capture_eV": 2.65, "emission_peak_if_radiative_eV": 3.65, "emission_width_at_300_K_eV": 0.86}}}}, "agreement": "This defect has no settled list of stable charges in r²SCAN or HSE06, so the functionals aren't compared on those, or on whether it has donor or acceptor levels. Of the levels that can be compared, (−1/−2) differs most: r²SCAN, HSE06 and DD-RSH-CAM put it 41%, 26% and 34% of the way up their gaps, and differ by 15% of the gap. Levels that aren't settled in r²SCAN and HSE06 are left out of this comparison, and may differ more. These results aren't independent: the hybrids start from r²SCAN's structures and spins, from each other's, or from their own with a further hole, and try no other charge, and r²SCAN takes HSE06's band edges.", "formation_energy_from_the_elements_in_mid_gap": {"about": "The guest comes from its element at 0 K, and any atom that it replaces returns to its own, so no compound limits their chemical potentials. The Fermi level is in the middle of HSE06's gap, and each method has its own lowest charge there. The elements have r²SCAN's structures and magnetic orders in each method, but for weak moments and moves worth under 0.05 eV, and any change that r²SCAN found in a larger supercell is added in each, unless the notes on HSE06 say otherwise. Unless it's noted otherwise, the r²SCAN and rev-vdW-DF2 values are VASP's, shifted by our DFT code's difference from it on single points in r²SCAN. The HSE06 value comes from the same code and supercells as its levels, with no dispersion forces. The rev-vdW-DF2 value comes from single points in VASP on r²SCAN's structures and spins, at each charge within 0.5 eV of the lowest in r²SCAN. HSE06's and rev-vdW-DF2's formation energies haven't been checked against measurements.", "r²SCAN": {"program": "VASP, shifted towards our DFT code", "charge": -2, "energy_eV": 1.95}, "HSE06": {"program": "our DFT code", "charge": -2, "energy_eV": 2.12, "by_charge_with_fermi_level_at_valence_band_top_eV": {"0": 5.55, "−1": 6.37, "−2": 7.9}}, "rev-vdW-DF2": {"program": "VASP, shifted towards our DFT code", "charge": -2, "energy_eV": 1.69}, "agreement": {"on_the_sign": "they agree", "spread_eV": 0.43, "spread_as_percent_of_the_mean_size": 22}}, "explaining_quantities": {"about": "These are for the first supercell, and the charges that came out stable, except those whose energy is only an estimate. Each functional relaxes from the last one's structure, and stops once it's predicted to gain under 8 meV more (16 in r²SCAN, after its first step), so distances may be a few hundredths of an Å off its own minimum, or still the last one's. One k-point can split bonds that should be equal, by as much as 6% for a soft centre in a narrow gap, and so a splitting of that size doesn't show a real distortion. A guest's move off its site may be false too. Orbitals are Kohn–Sham ones at the supercell's one k-point, which misses the band edges, and count from that functional's own valence-band top with no correction for the cell's charge, so they aren't transition levels. The nearest atoms needn't all be bonded.", "host_band_edges_on_r²SCAN's_structure_with_the_mean_potentials_aligned": {"r²SCAN": {"valence_band_top_eV": 0.0, "conduction_band_bottom_eV": 4.94}, "HSE06": {"valence_band_top_eV": -0.61, "conduction_band_bottom_eV": 5.17}}, "host_static_permittivity_in_r²SCAN_principal_values": [5.0, 5.1, 8.9], "r²SCAN": {"moments_and_shares": "within VASP's atomic spheres", "nearest_atoms_of_the_replaced_atom_Å": {"N": [1.69, 1.72, 1.73, 1.73]}, "by_charge": {"+4": {"is_settled": false, "nearest_atoms_Å": {"N": [1.94, 2.17, 2.21, 2.25, 2.27]}, "guest_off_its_site_Å": 3.63, "largest_move_of_a_host_atom_Å": 1.73, "the_cell's_moment_μB": 0, "highest_filled_orbital": {"eV": 0.96, "percent_on_the_guest": 0}, "lowest_empty_orbital": {"eV": 2.77, "percent_on_the_guest": 0}}, "-1": {"is_settled": false, "nearest_atoms_Å": {"N": [1.97, 1.97, 1.99, 2.06]}, "guest_off_its_site_Å": 0.19, "largest_move_of_a_host_atom_Å": 0.76, "percent_of_the_trapped_carrier_on_the_guest": 0}, "-2": {"is_settled": false, "nearest_atoms_Å": {"N": [1.98, 1.99, 2.01, 2.03]}, "guest_off_its_site_Å": 0.27, "largest_move_of_a_host_atom_Å": 0.81, "the_cell's_moment_μB": 0, "highest_filled_orbital": {"eV": 0.46, "percent_on_the_guest": 0}, "lowest_empty_orbital": {"eV": 5.12, "percent_on_the_guest": 0}}}}, "HSE06": {"moments_and_shares": "Hirshfeld's and Voronoi's, in our DFT code", "nearest_atoms_of_the_replaced_atom_Å": {"N": [1.69, 1.72, 1.73, 1.73]}, "by_charge": {"+4": {"is_settled": false, "nearest_atoms_Å": {"N": [1.94, 2.16, 2.21, 2.26, 2.27]}, "guest_off_its_site_Å": 3.64, "largest_move_of_a_host_atom_Å": 1.75, "the_cell's_moment_μB": 0, "highest_filled_orbital": {"eV": 1.02, "percent_on_the_guest": 1}, "lowest_empty_orbital": {"eV": 3.97, "percent_on_the_guest": 0}}, "0": {"is_settled": false, "nearest_atoms_Å": {"N": [1.92, 1.99, 2.04, 2.07]}, "guest_off_its_site_Å": 0.38, "largest_move_of_a_host_atom_Å": 0.8, "the_cell's_moment_μB": 2, "moment_on_the_guest_μB": 0.03, "highest_filled_orbital": {"eV": 0.5, "percent_on_the_guest": 1}, "lowest_empty_orbital": {"eV": 1.26, "percent_on_the_guest": 1}}, "-1": {"is_settled": false, "nearest_atoms_Å": {"N": [1.94, 1.97, 2.0, 2.09]}, "guest_off_its_site_Å": 0.36, "largest_move_of_a_host_atom_Å": 0.78, "the_cell's_moment_μB": 1, "moment_on_the_guest_μB": 0.01, "highest_filled_orbital": {"eV": 0.48, "percent_on_the_guest": 1}, "lowest_empty_orbital": {"eV": 1.51, "percent_on_the_guest": 1}}, "-2": {"is_settled": false, "nearest_atoms_Å": {"N": [1.97, 1.99, 2.01, 2.02]}, "guest_off_its_site_Å": 0.27, "largest_move_of_a_host_atom_Å": 0.79, "the_cell's_moment_μB": 0, "highest_filled_orbital": {"eV": 0.46, "percent_on_the_guest": 1}, "lowest_empty_orbital": {"eV": 5.99, "percent_on_the_guest": 0}}}}, "DD-RSH-CAM": {"moments_and_shares": "Hirshfeld's and Voronoi's, in our DFT code", "nearest_atoms_of_the_replaced_atom_Å": {"N": [1.69, 1.72, 1.73, 1.73]}, "by_charge": {"+4": {"nearest_atoms_Å": {"N": [1.92, 2.15, 2.21, 2.25, 2.26]}, "guest_off_its_site_Å": 3.65, "largest_move_of_a_host_atom_Å": 1.77, "the_cell's_moment_μB": 0, "highest_filled_orbital": {"eV": 1.04, "percent_on_the_guest": 1}, "lowest_empty_orbital": {"eV": 5.78, "percent_on_the_guest": 0}}, "+1": {"nearest_atoms_Å": {"N": [1.9, 2.02, 2.05, 2.06]}, "guest_off_its_site_Å": 0.38, "largest_move_of_a_host_atom_Å": 0.85, "the_cell's_moment_μB": 3, "moment_on_the_guest_μB": 0.06, "highest_filled_orbital": {"eV": 0.47, "percent_on_the_guest": 1}, "lowest_empty_orbital": {"eV": 3.09, "percent_on_the_guest": 3}}, "0": {"nearest_atoms_Å": {"N": [1.9, 1.97, 2.04, 2.07]}, "guest_off_its_site_Å": 0.36, "largest_move_of_a_host_atom_Å": 0.74, "the_cell's_moment_μB": 2, "moment_on_the_guest_μB": 0.03, "highest_filled_orbital": {"eV": 0.53, "percent_on_the_guest": 1}, "lowest_empty_orbital": {"eV": 3.37, "percent_on_the_guest": 2}}, "-1": {"nearest_atoms_Å": {"N": [1.93, 1.97, 1.99, 2.1]}, "guest_off_its_site_Å": 0.34, "largest_move_of_a_host_atom_Å": 0.75, "the_cell's_moment_μB": 1, "moment_on_the_guest_μB": 0.02, "highest_filled_orbital": {"eV": 0.53, "percent_on_the_guest": 1}, "lowest_empty_orbital": {"eV": 3.66, "percent_on_the_guest": 1}}, "-2": {"nearest_atoms_Å": {"N": [1.95, 1.98, 2.0, 2.0]}, "guest_off_its_site_Å": 0.21, "largest_move_of_a_host_atom_Å": 0.68, "the_cell's_moment_μB": 0, "highest_filled_orbital": {"eV": 0.47, "percent_on_the_guest": 1}, "lowest_empty_orbital": {"eV": 7.66, "percent_on_the_guest": 0}}}}}, "structure": {"host": {"relaxed_in": "r²SCAN", "relaxed_by": "our DFT code", "cell": {"a": 5.467, "b": 13.926, "c": 4.85}, "sites": [["Si", "8b", 0.097, 0.2023, 0], ["C", "4a", 0, 0, 0.0491], ["N", "8b", 0.0282, 0.0856, 0.0553], ["N", "8b", 0.1257, 0.228, 0.6543]], "starting_structure": "a calculated one from the Materials Project"}, "defect_in_r²SCAN": {"supercell_vectors_Å": [[10.935, 0.0, 0.0], [5.467, -6.963, -7.274], [5.467, 6.963, -7.274]], "the_16_nearest_atoms_from_the_guest_by_charge_Å": {"+4, not settled": [["N", 1.94, -0.16, 0.09], ["N", -0.62, 2.03, 0.44], ["N", -0.17, 0.07, -2.2], ["N", -2.25, 0.02, 0.03], ["N", -0.29, 0.08, 2.25], ["C", 2.36, -1.28, 0.09], ["C", -0.1, -1.13, -2.48], ["C", -0.05, -1.1, 2.49], ["Si", -2.22, 1.71, -0.26], ["Si", -0.56, 1.77, 2.18], ["C", -2.74, -1.12, -0.04], ["Si", 0.49, 3.15, -0.33], ["Si", -0.58, 1.67, -2.71], ["N", 0.56, 2.75, -1.98], ["N", -0.05, -2.32, -2.58], ["N", 0.18, -2.27, 2.64]], "-1, not settled": [["N", 0.27, 0.26, -1.93], ["N", 1.81, 0.29, 0.74], ["N", -1.17, 1.41, 0.77], ["N", -0.88, -1.8, 0.47], ["Si", -0.87, 1.34, -2.49], ["Si", 1.82, 0.12, 2.39], ["Si", -0.99, 1.52, 2.41], ["C", -0.59, -2.95, 0.27], ["Si", -2.62, 1.54, -0.04], ["Si", 1.81, 0.05, -2.53], ["N", -2.4, 1.07, -1.71], ["Si", 2.85, 1.33, -0.03], ["N", 0.27, 0.51, 3.1], ["N", 3.03, 1.02, -1.74], ["N", 2.34, -1.57, -2.39], ["N", -0.45, 2.97, -2.2]], "-2, not settled": [["N", -0.88, -1.67, 0.59], ["N", 0.31, 0.38, -1.93], ["N", 1.83, 0.4, 0.73], ["N", -1.13, 1.51, 0.75], ["C", -0.6, -2.82, 0.42], ["Si", -0.84, 1.43, -2.49], ["Si", 1.85, 0.22, 2.37], ["Si", -0.95, 1.6, 2.39], ["Si", -2.58, 1.61, -0.06], ["Si", 1.84, 0.15, -2.54], ["N", -2.38, 1.15, -1.73], ["N", 0.31, 0.62, 3.1], ["Si", 2.88, 1.42, -0.04], ["N", 2.37, -1.48, -2.4], ["N", 3.06, 1.12, -1.75], ["N", -0.45, 3.08, -2.21]]}}}, "notes": {"on all the methods": ["Charges from +4 to −2 were calculated, in a supercell of 84 atoms whose images lie 10.9 Å apart. There, at one mean-value k-point, away from Γ, VASP relaxed 91 defect structures with PBEsol, and then, with r²SCAN, the best at each charge that the defect held. A relaxation stops, often at its first step in the second functional, once it is predicted to gain under 4 meV more in the first or 8 meV in the second (16 after its first step), and that gain is counted. One that runs out of steps may have up to 50 meV left. The size correction (after Kumagai and Oba) uses a static permittivity of 5.0 to 8.9 by axis. Of the structures in PBEsol, 28 began from random distortions, at charges of +4, +2 and −2, and twelve of these came to no usable end. Where PBEsol left other forms near the best there, the lowest few were relaxed in r²SCAN too. Last, three in PBEsol began from the best structure of a nearby charge. That stage found no clearly lower state that is counted.", "At a charge of +4 it has moved so far that it is really an interstitial beside a vacancy.", "This Mg has no valence electron left to give once the defect's charge is −2, so at +4 the further holes are on the host's atoms.", "Only the nearest neighbours are listed, so longer bonds may be left out.", "Every value leaves out spin–orbit coupling, which in r²SCAN hardly changes the host's gap.", "The host was relaxed with its symmetry kept. On a coarser k-mesh that both codes took, VASP's gap with the supercell's PAW files differs from our DFT code's in HSE06 by +0.001 eV (+0.0%), and in DD-RSH-CAM by +0.026 eV (+0.4%).", "DD-RSH-CAM's share of exact exchange comes from the electronic permittivity in r²SCAN, and wasn't made self-consistent. Fitted to the screening in the random-phase approximation on r²SCAN's bands, its inverse range is 1.31 Å⁻¹.", "The search can still miss a lower structure. In 91 settled defects of a random sample, twelve further random starting structures at each charge that they held lowered the least energy at some Fermi level by over 0.1 eV in 11, in r²SCAN's first supercell. The median of those falls was 0.4 eV (17% of the gap), and the largest 1.9 eV. Counting unstable charges too, 27 of 424 states fell by over 0.1 eV. This record's values include no such further random structures.", "To scale any error here, 0.1 eV is 1.7% of this crystal's gap in HSE06. The tests and other runs of ours that the methods' notes cite mostly used earlier builds of the programs."], "on r²SCAN": ["Aligned by the mean electrostatic potential, HSE06's valence-band top lies 0.61 eV below r²SCAN's, and its conduction-band bottom 0.23 eV above r²SCAN's, whose gap is 4.94 eV with the supercell's settings. Unless it is said below, a deep level stays put while those edges move, so its depth changes by that edge's shift.", "With r²SCAN, VASP also relaxed the states that are stable or nearly so in a larger supercell, of 168 atoms whose images lie 13.9 Å apart, and corrected them likewise. That changed their energies by +0.34 eV at +4, +0.40 eV at +3, +0.05 eV at +2, −0.22 eV at 0, +0.03 eV at −1 with the hole trapped and +0.11 eV at −2. The results include those changes, while the structures and the relaxation that follows a capture are the first cell's. Any other charge takes the change of the nearest one that was repeated without a trapped carrier. Counting from the valence-band top, the first cell alone gave (+4/−1) unsettled at 0.44 eV; (−1/−2) at 2.26 eV. A still larger cell might move the formation energy by up to as much again, either way.", "At the level (−1/−2) the hole is localised on and around one N (one with 1 C and 1 Mg neighbours). Its energy is taken from the orbital that it empties, in the distorted cell with that orbital filled, since r²SCAN would spread it out, and moves with the valence-band top from r²SCAN to HSE06.", "At a charge of −2, it has 4 N at 1.98 to 2.03 Å, where Si had 4 N at 1.69 to 1.73 Å, and lies 0.3 Å off the site, and one N atom has moved 0.8 Å away from the defect's site. At a charge of +4, it has 5 N at 1.94 to 2.27 Å, where Si had 4 N at 1.69 to 1.73 Å (of which 3 N are now 3.52 to 4.37 Å away), and lies 3.6 Å off the site, and one N atom has moved 1.7 Å towards the defect's site, and two N have formed a bond of 1.32 Å. At a charge of −1 the defect has the localised hole. 45% of its orbital is on one N, with 44% on another N nearby. The first N's bond to C, of 1.19 Å, hardly changes, and its bond to Mg, of 1.98 Å, lengthens by 0.08 Å.", "At a charge of +2 it or the atoms near it can rearrange, but the best such structure that was found misses being stable by 0.20 eV where it comes nearest: it has 5 N at 1.94 to 2.25 Å, where Si had 4 N at 1.69 to 1.73 Å (of which 3 N are now 3.48 to 4.27 Å away), and lies 3.6 Å off the site, and one N atom has moved 1.9 Å towards the defect's site, and two N have formed a bond of 1.31 Å.", "By these energies the crystal can't form from N₂ at 1000 K and 1 bar (−1.03 eV for N), so, of the growths that its competing phases allow, the one that needs the least of that gas is taken, whether or not it is the best. These energies put the crystal 82 meV per atom above its competing phases of other formulas, so it is taken as level with them, which narrows the chemical potentials' range or fixes them.", "At a charge of −1 the defect can capture an electron from the conduction-band bottom, which frees 3.43 eV. The atoms then move, by 1.7 amu^½ Å in mass-weighted distance, and give 0.75 eV to phonons, so the emission peaks at 2.68 eV. Of that relaxation, 0.28 eV is the correction for the cell's size, mostly for the ions' polarisation beyond it. The motion and its forces are only those within the cell. By the forces that set off that motion, the phonons' mean energy is 92 meV, and so the Huang–Rhys factor is 8.1. That makes the band 0.62 eV wide at half its height in the cold, and 0.64 eV at 300 K. The two states' parabolas cross 2.4 eV up, which is the classical barrier to capture without light. Any error in HSE06's gap passes into these energies. Stiff modes rule the phonons' mean energy, so the Huang–Rhys factor is a lower bound. The electron is taken from its band's edge, though by this method it first traps itself in this crystal, by 1.38 eV, which would lower the zero-phonon line by as much. In our tests of an earlier version of this method in GaN, emission peaks were 0.15 to 0.9 eV too low, or 4 to 26% of its gap.", "These further numbers aren't settled. A state at a charge of +1 isn't counted, since this method can't put a further, loosely held hole on the same footing as the trapped first one. If it is counted, then by r²SCAN's own states, at +4, +3, +2, +1, 0, −1 and −2, without the trapped one, (+4/0) lies 0.47 eV above the valence-band top, (0/−1) lies 0.55 eV above the valence-band top and the metastable (+2/+1) lies 1.05 eV above the valence-band top. A carrier in a wide orbital is counted from its band edge there, and moves with it from r²SCAN to HSE06. The energy of so spread a hole depends on the cell. At its one k-point, the perfect crystal's highest filled level lies 0.06 eV below the valence-band top.", "By this method a hole also traps itself in the perfect crystal, by 0.30 eV, so no more than the rest of its depth binds it to the defect. Whether a charge more positive than 0 is stable isn't known, since that turns on an energy that this method can't give.", "These numbers aren't settled, and are only for information. The charges that came out stable are +4, −1 and −2. With the Fermi level at the valence-band top, the formation energy came out at 3.54 eV at a charge of +4, 4.72 eV at +3, 4.50 eV at +2 and 5.17 eV or less at 0. A bound isn't a run's energy, but that of the next charge with a weakly bound carrier added. Counted from the valence-band top, the runs put the level (+4/−1) at 0.38 eV.", "With the Fermi level less than 1.89 eV below the conduction-band bottom its energy is below zero, so it would form until it had pushed the Fermi level back. No growth is in equilibrium with so unstable a crystal. ", "The supercell's shape and volume were held, and the strain around this Mg reaches its images, so the formation energies may be too high or too low.", "HSE06 often makes so wide a gap too narrow, by a few tenths of an eV or, in the widest, by over 2 eV, so levels may lie further from one edge or both than is given, and one just inside the true gap may be missed. The edges' error also passes into the formation energies of charged states, and of those with a shallow or localised carrier.", "The chemical potentials rest on energies at 0 K in r²SCAN, by our DFT code, of the elements, the host and any competing phases, each relaxed within its symmetry and searched for lower magnetic states in small cells. Those phases were picked from lists of known and predicted crystals by earlier calculations and learned potentials' estimates, so one may have been missed. Unmeasured cells that seem to be only the host with a little of the guest weren't counted."], "on HSE06": ["Our DFT code then relaxed the perfect cell and eleven of the defect's structures in HSE06, on the same lattice. The perfect cell's atoms moved by up to 0.01 Å, which gained 0.07 eV, and the defect's structures were given the same moves beforehand. The valence-band top and the gap of 5.78 eV are HSE06's by our DFT code for the crystal's own cell, whose atoms were relaxed likewise, but on a k-mesh and with its symmetry kept. That widened the gap by 0.01 eV.", "At each structure's end our DFT code searched for a lower electronic state, with the net spin free. The atoms were held in that search, so it can miss a state that is lower only once they have moved. For the states that count it found none more than 0.03 eV lower.", "At a charge of +4 the defect was also relaxed from the structure and spin that it first had in DD-RSH-CAM, which gave no clearly lower state that it holds tightly. At a charge of −1 the defect was also relaxed from the structure and spin that it first had in DD-RSH-CAM, which gave the state that counts, whose gain on relaxing is from there. At a charge of 0 the defect was also relaxed from this hybrid's state at a charge of −1, with a further hole put on another N nearby, which gave the state that counts, whose gain on relaxing is from there. It takes the larger supercell's change at −1, whatever is said of its own charge.", "With r²SCAN, VASP also relaxed the states that are stable or nearly so in a larger supercell, of 168 atoms whose images lie 13.9 Å apart, and corrected them likewise. That changed their energies by +0.34 eV at +4, +0.40 eV at +3, +0.05 eV at +2, −0.22 eV at 0, +0.03 eV at −1 and +0.11 eV at −2. HSE06 wasn't run in that cell, and its energies at those charges are given the same changes. Any other charge takes the change of the nearest one that was repeated without a trapped carrier. Where its own hole is spread and not trapped, that state takes the change of the one without it.", "As the Fermi level rises through the gap, the defect's charge seems to go from +4 to 0, then −1, then −2. (+4/0) isn't settled: at a charge of +1, its electron might trap itself in so polar a crystal, and no distortion that would trap it was calculated. The charge of 0 may not be stable at all, since the state at a charge of +1 may lie lower. (0/−1) lies 0.82 eV above the valence-band top and 4.96 eV below the conduction-band bottom. (−1/−2) lies 1.53 eV above the valence-band top and 4.25 eV below the conduction-band bottom.", "Counting from the valence-band top, the study from r²SCAN's energies, in HSE06's gap of 5.77 eV on r²SCAN's structure, has (+4/−1) unsettled at 0.37 eV; (−1/−2) at 2.34 eV. That study's energy at a charge of −1 isn't plain r²SCAN's, whose self-interaction tends to spread a carrier. The trapped hole's energy is taken from its orbital, as calculated in the same structure without that carrier. Not all of that study's levels are settled.", "At a charge of −2, it has 4 N at 1.97 to 2.02 Å, where Si had 4 N at 1.69 to 1.73 Å, and lies 0.3 Å off the site, and one N atom has moved 0.8 Å away from the defect's site. At a charge of −1, with one unpaired electron and 67% of the atoms' spin on one N, it has 4 N at 1.94 to 2.09 Å, where Si had 4 N at 1.69 to 1.73 Å, and lies 0.4 Å off the site, and one N atom has moved 0.8 Å away from the defect's site. At a charge of 0, with two unpaired electrons and 66% of the atoms' spin on two N, it has 4 N at 1.92 to 2.07 Å, where Si had 4 N at 1.69 to 1.73 Å, and lies 0.4 Å off the site, and one N atom has moved 0.8 Å away from the defect's site. At a charge of +4, it has 5 N at 1.94 to 2.27 Å, where Si had 4 N at 1.69 to 1.73 Å (of which 3 N are now 3.51 to 4.36 Å away), and lies 3.6 Å off the site, and one N atom has moved 1.7 Å towards the defect's site, and two N have formed a bond of 1.30 Å.", "At a charge of +2 it can rearrange, but the best such structure that was found misses being stable by 0.01 eV where it comes nearest: it has 5 N at 1.94 to 2.26 Å, where Si had 4 N at 1.69 to 1.73 Å (of which 3 N are now 3.47 to 4.26 Å away), and lies 3.6 Å off the site, and one N atom has moved 1.9 Å towards the defect's site, and two N have formed a bond of 1.29 Å.", "The defect's own relaxation in HSE06 gained 0.05 eV at +4, 0.05 eV at +3, 0.04 eV at +2, 0.43 eV at 0, 0.04 eV at −1 and 0.02 eV at −2. With self-interaction taken out, the study in r²SCAN traps a hole 2.34 eV from the valence-band top, at a charge of −1. Methods can differ by half an eV or more on such a carrier, even on one structure.", "At a charge of −1 the defect can capture an electron from the conduction-band bottom, which frees 4.25 eV. The atoms then move, by 2.5 amu^½ Å in mass-weighted distance, and give 1.05 eV to phonons, so the emission peaks at 3.20 eV. Of that relaxation, 0.27 eV is the correction for the cell's size, mostly for the ions' polarisation beyond it. The motion and its forces are only those within the cell. By the forces that set off that motion, the phonons' mean energy is 100 meV, and so the Huang–Rhys factor is 10. That makes the band 0.76 eV wide at half its height in the cold, and 0.78 eV at 300 K. The two states' parabolas cross 2.4 eV up, which is the classical barrier to capture without light. Any error in HSE06's gap passes into these energies. Stiff modes rule the phonons' mean energy, so the Huang–Rhys factor is a lower bound. This hybrid's light, as it's calculated here, wasn't checked against measurement.", "These further numbers aren't settled. A state at a charge of +1 isn't counted, since a carrier is held only weakly or loosely, and a distortion that wasn't calculated might trap it. If it is counted, then by HSE06's own states, at +4, +3, +2, +1, 0, −1 and −2, (+4/0) lies 0.53 eV above the valence-band top, the metastable (+2/+1) lies 0.89 eV above the valence-band top and the uncounted state at a charge of +1 misses being stable by 0.37 eV.", "HSE06 often makes so wide a gap too narrow, by a few tenths of an eV or, in the widest, by over 2 eV, so levels may lie further from one edge or both than is given, and one just inside the true gap may be missed.", "The search can miss holes that are trapped on separate anions, and the hybrid was given a further start for them only where its notes say so, on one choice of atoms. So a state with several holes may lie lower than any here, by some tenths of an eV or more, which would move or add levels on the valence band's side.", "A further hole began with its spin parallel to the others. "], "on DD-RSH-CAM": ["Our DFT code then relaxed the perfect cell and eleven of the defect's structures in DD-RSH-CAM, on the same lattice. The perfect cell's atoms moved by up to 0.05 Å, which gained 0.35 eV, and the defect's structures were given the same moves beforehand. The valence-band top and the gap of 7.46 eV are DD-RSH-CAM's by our DFT code for the crystal's own cell, whose atoms were relaxed likewise, but on a k-mesh and with its symmetry kept. That widened the gap by 0.04 eV. DD-RSH-CAM's share of exact exchange falls from 100% at short range to 30% at long range, which is the inverse of the crystal's electronic permittivity, and is half way between at 0.4 Å.", "At each structure's end our DFT code searched for a lower electronic state, with the net spin free. The atoms were held in that search, so it can miss a state that is lower only once they have moved. For the states that count it found none more than 0.03 eV lower.", "At a charge of +4 the defect was also relaxed from the structure and spin that it first had in HSE06, which gave no clearly lower state that it holds tightly. At a charge of 0 the defect was also relaxed from this hybrid's state at a charge of −1, with a further hole put on another N nearby, which gave the state that counts, whose gain on relaxing is from there. It takes the larger supercell's change at −1, whatever is said of its own charge. At a charge of +1 the defect was also relaxed from this hybrid's state at a charge of 0, with a further hole put on another N nearby, which gave the state that counts, whose gain on relaxing is from there. It takes the larger supercell's change at 0, whatever is said of its own charge.", "With r²SCAN, VASP also relaxed the states that are stable or nearly so in a larger supercell, of 168 atoms whose images lie 13.9 Å apart, and corrected them likewise. That changed their energies by +0.34 eV at +4, +0.40 eV at +3, +0.05 eV at +2, −0.22 eV at 0, +0.03 eV at −1 and +0.11 eV at −2. DD-RSH-CAM wasn't run in that cell, and its energies at those charges are given the same changes. Any other charge takes the change of the nearest one that was repeated without a trapped carrier. Where its own hole is spread and not trapped, that state takes the change of the one without it.", "As the Fermi level rises through the gap, the defect's charge goes from +4 to +1, then 0, then −1, then −2. (+4/+1) lies 1.25 eV above the valence-band top and 6.21 eV below the conduction-band bottom. It takes more than one electron at once (negative U), and there the charge +3 lies 0.95 eV higher and +2 lies 0.53 eV higher. (+1/0) lies 1.32 eV above the valence-band top and 6.14 eV below the conduction-band bottom. (0/−1) lies 1.84 eV above the valence-band top and 5.61 eV below the conduction-band bottom. (−1/−2) lies 2.56 eV above the valence-band top and 4.90 eV below the conduction-band bottom.", "Counting from the valence-band top, the study from r²SCAN's energies, in HSE06's gap of 5.8 eV, has (+4/−1) unsettled at 0.37 eV; (−1/−2) at 2.34 eV. That puts (−1/−2) 3.43 eV below HSE06's conduction-band bottom. That study's energy at a charge of −1 isn't plain r²SCAN's, whose self-interaction tends to spread a carrier. The trapped hole's energy is taken from its orbital, as calculated in the same structure without that carrier. Not all of that study's levels are settled.", "At a charge of −2, it has 4 N at 1.95 to 2.00 Å, where Si had 4 N at 1.69 to 1.73 Å. At a charge of −1, with one unpaired electron and 74% of the atoms' spin on one N, it has 4 N at 1.93 to 2.10 Å, where Si had 4 N at 1.69 to 1.73 Å, and lies 0.3 Å off the site, and one N atom has moved 0.8 Å away from the defect's site. At a charge of 0, with two unpaired electrons and 74% of the atoms' spin on two N, it has 4 N at 1.90 to 2.07 Å, where Si had 4 N at 1.69 to 1.73 Å, and lies 0.4 Å off the site, and one N atom has moved 0.7 Å away from the defect's site. At a charge of +1, with three unpaired electrons and 75% of the atoms' spin on three N, it has 4 N at 1.90 to 2.06 Å, where Si had 4 N at 1.69 to 1.73 Å, and lies 0.4 Å off the site, and one N atom has moved 0.8 Å away from the defect's site. At a charge of +4, it has 5 N at 1.92 to 2.26 Å, where Si had 4 N at 1.69 to 1.73 Å (of which 3 N are now 3.50 to 4.37 Å away), and lies 3.7 Å off the site, and one N atom has moved 1.8 Å towards the defect's site, and two N have formed a bond of 1.28 Å.", "At a charge of +2 it can rearrange, but the best such structure that was found misses being stable by 0.53 eV where it comes nearest: it has 5 N at 1.92 to 2.26 Å, where Si had 4 N at 1.69 to 1.73 Å (of which 3 N are now 3.48 to 4.27 Å away), and lies 3.7 Å off the site, and one N atom has moved 1.9 Å towards the defect's site, and two N have formed a bond of 1.28 Å.", "The defect's own relaxation in DD-RSH-CAM gained 0.34 eV at +4, 0.31 eV at +3, 0.26 eV at +2, 0.47 eV at +1, 0.38 eV at 0, 0.59 eV at −1 and 0.13 eV at −2. With self-interaction taken out, the study in r²SCAN traps a hole 2.34 eV from the valence-band top, at a charge of −1. Methods can differ by half an eV or more on such a carrier, even on one structure.", "At a charge of −1 the defect can capture an electron from the conduction-band bottom, which frees 4.90 eV. The atoms then move, by 2.3 amu^½ Å in mass-weighted distance, and give 1.25 eV to phonons, so the emission peaks at 3.65 eV. Of that relaxation, 0.29 eV is the correction for the cell's size, mostly for the ions' polarisation beyond it. The motion and its forces are only those within the cell. By the forces that set off that motion, the phonons' mean energy is 103 meV, and so the Huang–Rhys factor is 12. That makes the band 0.85 eV wide at half its height in the cold, and 0.86 eV at 300 K. The two states' parabolas cross 2.7 eV up, which is the classical barrier to capture without light. Any error in DD-RSH-CAM's gap passes into these energies. Stiff modes rule the phonons' mean energy, so the Huang–Rhys factor is a lower bound. This hybrid's light, as it's calculated here, wasn't checked against measurement.", "The search can miss holes that are trapped on separate anions, and the hybrid was given a further start for them only where its notes say so, on one choice of atoms. So a state with several holes may lie lower than any here, by some tenths of an eV or more, which would move or add levels on the valence band's side.", "A further hole began with its spin parallel to the others. "]}, "run_times": ["HSE06 single point, with a search for lower states, in our DFT code, 2 runs (84 atoms): 98 to 339 s each on 8 vCPUs (AMD EPYC, Intel Xeon).", "HSE06 relaxation, with a search for lower states, in our DFT code, 12 runs (84 atoms): 274 to 1,967 s each on 8 vCPUs (AMD EPYC, Intel Xeon).", "HSE06 band edges of the host in our DFT code (14 atoms): 15 s on 16 vCPUs (AMD EPYC).", "HSE06 relaxation of the host's own cell in our DFT code (14 atoms): 46 s on 8 vCPUs (Intel Xeon).", "HSE06 band edges of the host in our DFT code (14 atoms): 40 s on 8 vCPUs (AMD EPYC).", "DD-RSH-CAM single point, with a search for lower states, in our DFT code, 2 runs (84 atoms): 177 to 1,640 s each on 8 vCPUs (Intel Xeon).", "DD-RSH-CAM relaxation, with a search for lower states, in our DFT code, 13 runs (84 atoms): 698 to 5,634 s each on 8 vCPUs (AMD EPYC, Intel Xeon).", "DD-RSH-CAM band edges of the host in our DFT code (14 atoms): 22 s on 16 vCPUs (AMD EPYC).", "DD-RSH-CAM relaxation of the host's own cell in our DFT code (14 atoms): 86 s on 8 vCPUs (AMD EPYC).", "DD-RSH-CAM band edges of the host in our DFT code (14 atoms): 120 s on 8 vCPUs (Intel Xeon).", "HSE06 single point of a reference in our DFT code, 2 runs (2 atoms): 13 to 24 s each on 8 vCPUs (AMD EPYC).", "r²SCAN single point, with a search for lower states, in our DFT code, 4 runs (84 atoms): 43 to 88 s each on 8 vCPUs (AMD EPYC, Intel Xeon).", "r²SCAN single point of a reference in our DFT code, 2 runs (2 atoms): 3 s each on 8 vCPUs (AMD EPYC)."]}